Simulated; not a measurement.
{"formula": "MnFeAl4", "space_group": "P4/mmm", "property": "magnetic moments under pressure", "method": {"name": "r²SCAN, from cells of slightly less and more volume with the shape and atoms relaxed, at 0 K", "program": "dft", "known_error": "In our tests of r²SCAN on three strongly magnetic metals, the net moment's fall with pressure was within 12% of the measured one in two of them, but three times too small in YFe₂, and in 29 crystals whose d ln m/d ln V was 1 or more, another meta-GGA found no magnetic order in half, and typically differed by a factor of two in the rest."}, "notes": ["The remaining notes are on the crystal's structure and ground state.", "r²SCAN puts the magnetic metals Cr, Fe and Co too low in energy beside many of their compounds, so one that has been made can seem unstable, most of all where that element is among its competing phases.", "r²SCAN can give a metal moments that are too large, or that the real one lacks, and can choose the wrong order."], "structure": {"cell": {"a": 3.03, "c": 8.708}, "sites": [["Mn", "1a", 0, 0, 0], ["Fe", "1d", 0.5, 0.5, 0.5], ["Al", "2g", 0, 0, 0.3519], ["Al", "2h", 0.5, 0.5, 0.1649]], "relaxed_in": "r²SCAN", "starting_structure": "a calculated one from the Open Quantum Materials Database"}, "values": {"log_moment_slope_with_log_volume": 2.4, "hydrostatic_bulk_modulus_GPa": 114}, "ground_state": {"method": "r²SCAN", "program": "dft", "energy_above_hull_meV_per_atom": 35, "magnetic_order": "antiferromagnetic"}, "notes_on_the_results": {"notes": ["With 2% less and more volume (steps of 0.02 in ln V), and the shape and atoms relaxed, in the same magnetic order, the pressure changes by +2.38 and −2.17 GPa, which is a bulk modulus of 114 GPa. Each 1% of volume changes a by 0.33% and c by 0.34%.", "The integral of the spin density's size, which is 0.75 μB per atom, changes by −4.98% when squeezed and by +4.62% when stretched, so d ln m/d ln V is 2.40."]}, "run_times": {"this_property": ["r²SCAN relaxation in a fixed cell, 5 runs (24 atoms, 256 k-points, spin-polarised): from 23 s (2 steps) to 36 s (4 steps) on 16 vCPUs (AMD EPYC), summing to 2.6 min."]}}